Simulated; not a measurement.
{"formula": "TeSe4", "space_group": "Cc", "property": "dielectric response", "method": {"name": "r²SCAN perturbation theory for the field, and r²SCAN+rVV10 finite displacements for the vibrations, at 0 K", "program": "dft", "known_error": "In our tests against measurements, in r²SCAN, electronic permittivities of main-group and closed-shell compounds were typically 4% too high (65 crystals), and static ones under 20 were 4% off (85, mostly measured at room temperature)."}, "notes": ["In our tests on crystals that have gaps under 1.5 eV and no Pb or Bi, the electronic permittivity was up to 40% off.", "The indices and the reflectance, at normal incidence, hold well below the gap and above the vibrations, and the polarisability is by Clausius and Mossotti's relation. A single permittivity is a mean over directions, and the single index and the reflectance follow from the mean electronic permittivity. The principal indices are listed lowest first, and the birefringence is their spread.", "Tensors have x along a and y in the plane of a and b, and a Born tensor is that of the atom at its site's listed position, with a row for each direction of the field. An element's sites are numbered in the structure's order.", "The listed frequencies are harmonic, at Γ and transverse, with each degenerate set given once. Stability away from Γ wasn't calculated.", "The static permittivity is for a cell that keeps its shape, so it leaves out any part from a piezoelectric strain.", "The values leave out spin–orbit coupling.", "The remaining notes are on the crystal's structure and ground state.", "Without spin–orbit coupling, a narrow gap in r²SCAN+rVV10 of a compound of Sb, Te, Hg or Tl can be too wide as well as too narrow."], "caution": "Some of these results are doubtful; see the notes after them.", "values": {"static_permittivity": 16.5, "electronic_permittivity": 10.9, "ionic_permittivity": 5.65, "refractive_index": 3.29, "principal_refractive_indices": [2.754, 3.199, 3.841], "birefringence": 1.087, "reflectance_below_the_gap": 0.286, "electronic_polarisability_Å3_per_formula_unit": 29.4, "static_permittivity_tensor": [[10.7, 0, -4.9], [0, 15.7, 0], [-4.9, 0, 23.2]], "electronic_permittivity_tensor": [[9.17, 0, -2.98], [0, 10.2, 0], [-2.98, 0, 13.2]], "born_charges_e": [{"site": "Te", "mean": 2.96, "tensor": [[0.77, 0.28, -1.15], [0.86, 3.7, 2.81], [-1.38, 2.45, 4.42]]}, {"site": "Se1", "mean": -1.4, "tensor": [[0.16, -0.73, 0.57], [-0.2, -1.56, 1.66], [0.35, 1.27, -2.8]]}, {"site": "Se2", "mean": 0.27, "tensor": [[0.5, 0.48, 0.62], [0.03, 0.12, 0.78], [0.7, 0.91, 0.19]]}, {"site": "Se3", "mean": -0.17, "tensor": [[-0.26, 0.75, -0.66], [1.18, -0.81, -0.1], [0.25, -0.49, 0.55]]}, {"site": "Se4", "mean": -1.66, "tensor": [[-1.17, -0.27, 0.62], [-0.83, -1.45, -0.52], [0.07, -1.19, -2.35]]}], "infrared_active_frequencies_cm-1": [33, 36, 43, 50, 55, 60, 69, 71, 81, 88, 88, 96, 108, 115, 120, 123, 143, 148, 155, 161, 162, 200, 208, 262, 271, 277, 280], "permittivity_that_each_adds": [0.52, 0.36, 0.0, 0.06, 0.03, 0.11, 0.09, 0.0, 0.01, 0.16, 0.04, 0.11, 0.13, 0.04, 0.15, 2.51, 0.41, 0.02, 0.5, 0.01, 0.09, 0.16, 0.02, 0.09, 0.0, 0.0, 0.01], "other_optical_frequencies_cm-1": [], "highest_polar_longitudinal_frequency_cm-1": 281}, "structure": {"cell": {"a": 14.878, "b": 4.822, "c": 10.174, "beta": 118.16}, "sites": [["Te", "4a", 0, 0.2116, 0], ["Se", "4a", 0.0762, 0.4433, 0.7494], ["Se", "4a", 0.1505, 0.1501, 0.6499], ["Se", "4a", 0.3561, 0.4734, 0.5494], ["Se", "4a", 0.3942, 0.305, 0.7836]], "relaxed_in": "r²SCAN+rVV10", "starting_structure": "a calculated one from the Alexandria database"}, "ground_state": {"method": "r²SCAN+rVV10", "program": "dft", "energy_above_hull_meV_per_atom": 117, "magnetic_order": "none"}, "notes_on_the_results": {"notes": ["Light that passes straight through the layers has indices of 3.199 and 3.841, which differ by 0.642. The least direct gap is only 0.94 eV in r²SCAN+rVV10, whose gaps are usually too narrow, so the electronic permittivity and the figures that grow with it may be too large. In our tests r²SCAN's ε∞ was 7% above measurement in GaAs, but 29% in Cu₂O, whose band edge has d states.", "For a field straight across the layers the static permittivity is 9.41. Of the 5.65 that the ions add to the mean permittivity, 2.51 comes from the vibration at 123 cm⁻¹ (kinetic energy 58% Te and 42% Se), 0.52 from that at 33 cm⁻¹ (70% Se and 30% Te) and 0.50 from that at 155 cm⁻¹ (63% Se and 37% Te). The polar vibrations' mean frequency, weighted by what each adds and taken over inverse squares, is 71 cm⁻¹.", "The lowest optical vibration's kinetic energy is 70% Se and 30% Te, and the highest one's 99% Se.", "The stiffness against its softest strain is too small, or too uncertain, to tell whether the structure is mechanically stable."]}, "run_times": {"this_property": ["r²SCAN+rVV10 finite-difference Γ-point phonons with their ground state (10 atoms, 81 k-points): 10 s on one H100 GPU.", "r²SCAN DFPT permittivity and Born charges with their ground state (10 atoms, 81 k-points, 375-point k-mesh for the density and further k-points of its own for the field's response): 10 s on one H100 GPU.", "Together these used 20 s of an H100."]}}